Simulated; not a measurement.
{"formula": "Pd3Si", "space_group": "Pnma", "property": "relaxed structure and ground state", "method": {"name": "BEEF-vdW", "program": "VASP 6.6.1", "in_general": "The crystal is relaxed with density functional theory in VASP, a plane-wave PAW code, using BEEF-vdW, a nonlocal van der Waals functional that was trained on molecules, solids and surfaces, with spin. DFT starts from a learned potential's guess (PET-MAD or PET-OMat) where that lies near the starting structure, and from the starting structure too where the guess goes far. A few collinear magnetic orders are tried wherever a moment survives, and the relaxation keeps the starting symmetry unless such an order lowers it. All this is at 0 K, for perfectly ordered crystals, without zero-point energy, spin–orbit coupling or a Hubbard U. VASP gives the energies, forces and stresses, and our own optimiser moves the atoms and the cell, with the stress corrected for the finite cutoff."}, "structure": {"cell": {"a": 5.934, "b": 7.674, "c": 5.324}, "sites": [["Pd", "4c", 0.0082, 0.25, 0.102], ["Pd", "8d", 0.178, 0.0533, 0.6739], ["Si", "4c", 0.3918, 0.25, 0.9647]], "relaxed_in": "BEEF-vdW", "starting_structure": "a calculated one from the Materials Project", "before_relaxation": {"space_group": "Pnma", "cell": {"a": 5.823, "b": 7.556, "c": 5.292}, "sites": [["Pd", "4c", 0.0054, 0.25, 0.0965], ["Pd", "8d", 0.1783, 0.0521, 0.6769], ["Si", "4c", 0.394, 0.25, 0.9701]]}}, "values": {"volume_Å3_per_atom": 15.15, "density_g_per_cm3": 9.52, "formation_energy_eV_per_atom": -0.569, "band_gap_eV": 0.0, "magnetic_order": "none"}, "notes_on_the_results": {"notes": ["Relaxed Pd₃Si: space group Pnma, 16 atoms in the primitive cell, 15.15 Å³ per atom, 9.52 g/cm³", "Neighbours: Pd1 has 2 Si at 2.39 and 2.41 Å (124° apart) and 8 Pd at 2.84 to 3.01 Å. Pd2 has 3 Si (1 at 2.39, 1 at 2.51 and 1 at 2.61 Å) and 10 Pd at 2.84 to 3.08 Å. Si has 8 Pd at 2.39 to 2.61 Å. The shortest Si–Si distance is 3.75 Å.", "DFT ends in this structure both from the starting structure and from a learned potential's guess.", "Formation energy: −0.569 eV per atom, from fcc Pd (space group Fm-3m, ferromagnetic in BEEF-vdW, unlike the real metal) and Si (space group Fd-3m).", "Magnetism: no moments. No lower state came from starting with parallel spins.", "Band gap (BEEF-vdW): none, so it is a metal. Its electrons could fill whole bands, but these overlap the next by at least 0.70 eV. The density of states at the Fermi level, averaged over about 0.1 eV, is 0.23 per eV per atom."]}, "run_times": {"this_calculation": ["VASP, BEEF-vdW single point, 6 runs (16 atoms): from 77 s (24 k-points, spin-polarised, light settings) to 4.1 min (96 k-points, spin-polarised, light settings) on 32 vCPUs (AMD EPYC), summing to 16 min.", "The learned potential PET-OMat, finite-difference Hessian to precondition DFT's relaxation, 3 runs (16 atoms): 8 to 13 s each on 4 vCPUs (AMD EPYC), summing to 31 s.", "VASP, BEEF-vdW relaxation, 3 runs (16 atoms): from 11 min (90 k-points, 3 steps) to 38 min (36 k-points, 4 steps) on 32 vCPUs, summing to 72 min.", "VASP, BEEF-vdW single point with band energies (16 atoms, 200 k-points, bands at 442 k-points): 18 min on 32 vCPUs (Intel Xeon).", "Together these used 57 vCPU-hours."]}}